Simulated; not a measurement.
{"formula": "Na2CuHgBr6", "space_group": "P1", "property": "band gap", "method": {"name": "HSE06, without phonons or spin–orbit coupling, but for the values that name the coupling", "program": "dft", "known_error": "In our tests on 44 magnetic insulators of 3d metals, HSE06 missed the measured gap, mostly an edge of absorption, by 0.7 eV on average, and was usually too wide."}, "notes": ["Whether the gap is direct is judged in the zone of the magnetic cell, which is twice as large as the crystal's primitive cell and folds its bands.", "That is with the moments along c, and is only an estimate, since a magnet's band edges may be other states in the two methods.", "The remaining notes are on the crystal's structure and ground state.", "r²SCAN binds monovalent Cu in halides too weakly against divalent Cu and the metal, by 0.3 to 0.5 eV for each Cu atom in our tests against measurement. So it makes the real CuCl, CuBr and CuI unstable, and halides with less Cu too stable.", "r²SCAN+rVV10 can choose the wrong magnetic order, or give one to a crystal that really has none."], "values": {"band_gap_eV": 1.99, "gap_type": "indirect", "least_direct_gap_eV": 2.05, "band_gap_with_spin_orbit_eV": 1.97, "sizes_of_the_largest_moments_within_atomic_spheres_μB": {"Cu": 0.56}}, "structure": {"cell": {"a": 6.851, "b": 7.101, "c": 7.305, "alpha": 66.93, "beta": 64.43, "gamma": 64.41}, "sites": [["Na", "1a", 0, 0, 0], ["Na", "1a", 0.4588, 0.5257, 0.5268], ["Cu", "1a", 0.6729, 0.6808, 0.9497], ["Hg", "1a", 0.183, 0.1996, 0.4241], ["Br", "1a", 0.3134, 0.6013, 0.1694], ["Br", "1a", 0.4079, 0.0943, 0.6681], ["Br", "1a", 0.5853, 0.8982, 0.1839], ["Br", "1a", 0.7625, 0.4364, 0.7465], ["Br", "1a", 0.915, 0.2959, 0.227], ["Br", "1a", 1.0081, 0.7929, 0.7196]], "relaxed_in": "r²SCAN+rVV10", "starting_structure": "a calculated one from the Alexandria database"}, "ground_state": {"method": "r²SCAN+rVV10", "program": "dft", "energy_above_hull_meV_per_atom": 53, "band_gap_eV": 0.87, "band_gap_with_spin_orbit_eV": 0.84, "magnetic_order": "antiferromagnetic"}, "notes_on_the_results": {"notes": ["The gap with spin–orbit coupling is HSE06's, less the 0.02 eV that the coupling takes from the gap in r²SCAN+rVV10 on this structure."]}, "run_times": {"this_property": ["HSE06 single point with band energies (20 atoms, 18 k-points, bands at 9 k-points, spin-polarised): 2.3 min on 32 vCPUs (Intel Xeon)."]}}